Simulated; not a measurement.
{"formula": "MnScInF6", "space_group": "P312", "property": "electronic permittivity and Born charges", "method": {"name": "HSE06 perturbation theory, with the ions held, on the structure from r²SCAN+U (U = 1.7 eV on Mn), in its magnetic order", "program": "dft", "known_error": "In our tests of HSE06 on 15 magnetic insulators, beside four in which it gave no value or didn't finish, the electronic permittivity was typically 6% from the measured one, and no crystal's mean error was much over 10%, except in two compounds of Eu, whose values were 20 and 51% too high."}, "notes": ["The indices and the reflectance, at normal incidence, hold well below the gap and above the vibrations, and the polarisability is by Clausius and Mossotti's relation. A single permittivity is a mean over directions, and the single index and the reflectance follow from the mean electronic permittivity. The principal indices are listed lowest first, and the birefringence is their spread.", "Tensors have x along a and y in the plane of a and b, and a Born tensor is that of the atom at its site's listed position, with a row for each direction of the field.", "The structure's stability wasn't tested in HSE06.", "The remaining notes are on the crystal's structure and ground state.", "In our tests on five chlorides and bromides, the gap in r²SCAN with a U was up to 1.5 eV too narrow. We have tested no fluoride, whose gap may be several eV too narrow.", "r²SCAN+U can choose the wrong magnetic order, or give one to a crystal that really has none."], "caution": "The crystal's structure or ground state is in some doubt; see the notes after the results.", "structure": {"cell": {"a": 5.631, "c": 5.71}, "sites": [["Mn", "1a", 0, 0, 0], ["Sc", "1c", "1/3", "2/3", 0], ["In", "1f", "2/3", "1/3", 0.5], ["F", "6l", 0.0556, 0.3468, 0.1943]], "relaxed_in": "r²SCAN+U (U = 1.7 eV on Mn)", "starting_structure": "a calculated one from the Alexandria database"}, "values": {"electronic_permittivity": 2.42, "refractive_index": 1.55, "principal_refractive_indices": [1.548, 1.558, 1.558], "birefringence": 0.01, "reflectance_below_the_gap": 0.047, "electronic_polarisability_Å3_per_formula_unit": 12.0, "electronic_permittivity_tensor": [[2.43, 0, 0], [0, 2.43, 0], [0, 0, 2.4]], "born_charges_e": [{"site": "Mn", "mean": 2.35, "tensor": [[2.53, 0, 0], [0, 2.53, 0], [0, 0, 1.98]]}, {"site": "Sc", "mean": 3.56, "tensor": [[3.71, 0, 0], [0, 3.71, 0], [0, 0, 3.25]]}, {"site": "In", "mean": 1.7, "tensor": [[1.57, 0, 0], [0, 1.57, 0], [0, 0, 1.95]]}, {"site": "F", "mean": -1.27, "tensor": [[-1.17, -0.13, 0.53], [-0.1, -1.43, 0.14], [0.51, 0.16, -1.2]]}]}, "ground_state": {"method": "r²SCAN+U", "program": "dft", "energy_above_hull_meV_per_atom": 69, "magnetic_order": "ferromagnetic", "kind_of_order_is_decided_in_this_method": false}, "notes_on_the_results": {"notes": ["The remaining notes are on the crystal's structure and ground state.", "The magnetic order is undecided, since the lowest states are too close to rank with confidence.", "The gap depends on the order: in r²SCAN+U and on the same k-points, another state, with opposed spins and no net moment, has a gap that is 0.26 eV wider."]}, "run_times": {"this_property": ["HSE06 single point (9 atoms, 3×3×3 k-mesh, spin-polarised): 24 s on 16 vCPUs (Intel Xeon).", "HSE06 DFPT permittivity and Born charges with their ground state (9 atoms, 3×3×3 k-mesh, further k-points of its own for the field's response, spin-polarised): 3.0 min on 16 vCPUs (Intel Xeon).", "Together these used 54 vCPU-minutes."]}}